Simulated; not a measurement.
{"material": "amorphous Pr₀.₉Hf₀.₁O₁.₅₅ on InGaAs₂", "family": "amorphous insulators on silicon, germanium and other cubic channels", "design": {"channel": "InGaAs2", "host": "Pr", "guest": "Hf", "share": 0.1, "nitrogen": 0}, "what": "one cell of amorphous Pr₀.₉Hf₀.₁O₁.₅₅", "formula": "Hf4Pr34O59", "method": "Quenched from the melt with the learned potential PET-MAD, which also gave the vibrations, and relaxed with its cell in r²SCAN (our DFT code). The gap with vibrations is from one snapshot, so its difference from the gap at rest is noisy. A gap is at Γ. It passes over one filled level for every 20 anions, and up to as many empty ones that are spread over fewer than ten atoms. The optical permittivity is from r²SCAN in VASP.", "check_against_measurements": {"summary": "This method failed its check, against internal photoemission from one group on 12 channels and photoemission from seven groups on silicon. Between channels, a change in the insulator's conduction edge over the channel's valence edge was 0.68 eV off (root mean square), where 0.5 was allowed and predicting no change gives 0.70. A change of insulator was 0.69 eV off for electrons, against 0.64, and 0.87 for holes, against 0.92. Without silica, both were about twice as far off as predicting no change. Against internal photoemission, the conduction edges of insulators other than silica lay 0.5 eV too low on silicon, on average, and 0.5 eV too high on germanium. Barriers for holes were 0.7 eV too high on average, and Al₂O₃'s and HfO₂'s on silicon 0.9 to 2.3 eV too high. Nine of the alloy channels weren't compared, SiGe among them. The channel's gap, which the barrier for electrons subtracts, is unchecked, as are the density, the permittivity and the bonds.", "properties": {}}, "known_limit": "Where our DFT code holds a lanthanide's 4f shell in the core, it uses pslibrary's PAW files with an added f projector. That projector was set by agreement with VASP, so a repeat in VASP isn't wholly independent.", "caveats": ["The learned potential treated Pr as La. DFT has Pr with its 4f shell in the core, so the edges leave out any 4f levels.", "By our own rule, a cell is partly crystallised if its cations' strongest Bragg peak is over half a perfect crystal's. Glassy ones have 0.15 to 0.4 of it, and some lie between.", "The hybrid's gaps of these glasses can miss those of real films by about 2 eV either way. Silica's is 9.9 eV against a measured 8.9 (Afanas'ev and Stesmans, 2000)."], "quench_ps": 14.1, "partly_crystallised": true, "density_g_cm3": 6.627, "optical_permittivity_zz": 4.213, "gap_ev": {"r2scan": 3.795, "hse06": 4.768, "dielectric_dependent_pbe0": 5.395, "dielectric_dependent_pbe0_with_vibrations": 5.196}, "cations": {"Hf": {"anions_around": 5.75, "median_bond_angstrom": 2.079}, "Pr": {"anions_around": 6.676, "median_bond_angstrom": 2.453}}, "largest_force_left_ev_angstrom": 0.07, "structure_from_learned_potential": {"lattice_angstrom": [[11.874, 0.0, 0.0], [0.0, 11.874, 0.0], [0.0, 0.0, 11.874]], "sites_fractional": [["Hf", 0.7503, 0.7366, 0.2675], ["O", 0.5191, 0.8743, 0.0102], ["O", 0.5452, 0.886, 0.5707], ["Pr", 0.4618, 0.0394, 0.6619], ["Pr", 0.0666, 0.8031, 0.9481], ["Pr", 0.9972, 0.6309, 0.2201], ["Pr", 0.2169, 0.3827, 0.4907], ["Pr", 0.8328, 0.1757, 0.0188], ["O", 0.4935, 0.2563, 0.0805], ["O", 0.3863, 0.94, 0.811], ["O", 0.2426, 0.9046, 0.9915], ["Pr", 0.2068, 0.8924, 0.691], ["O", 0.6863, 0.808, 0.4119], ["O", 0.7056, 0.5595, 0.8983], ["O", 0.9581, 0.3412, 0.4575], ["Pr", 0.3805, 0.5901, 0.7115], ["Pr", 0.6988, 0.2294, 0.7408], ["O", 0.6429, 0.0711, 0.0813], ["Pr", 0.7368, 0.4617, 0.2381], ["Pr", 0.7335, 0.9202, 0.9648], ["O", 0.6579, 0.049, 0.3544], ["O", 0.284, 0.1971, 0.9685], ["O", 0.3978, 0.4597, 0.872], ["O", 0.9389, 0.955, 0.9931], ["Pr", 0.9072, 0.9762, 0.7327], ["Pr", 0.9625, 0.9627, 0.211], ["O", 0.8767, 0.1731, 0.6561], ["O", 0.0763, 0.9204, 0.5481], ["Pr", 0.0218, 0.2781, 0.7334], ["Pr", 0.2629, 0.8664, 0.1913], ["Hf", 0.6759, 0.9593, 0.4969], ["O", 0.7842, 0.6365, 0.1315], ["Pr", 0.8394, 0.4755, 0.5321], ["O", 0.6403, 0.105, 0.5864], ["Pr", 0.0538, 0.5959, 0.7321], ["Pr", 0.6041, 0.2107, 0.2427], ["O", 0.036, 0.6051, 0.9478], ["Pr", 0.4201, 0.5588, 0.2348], ["O", 0.0094, 0.1433, 0.1266], ["O", 0.6997, 0.3298, 0.3906], ["Pr", 0.5118, 0.7212, 0.4565], ["O", 0.0904, 0.6854, 0.3838], ["O", 0.1831, 0.2514, 0.6222], ["O", 0.9234, 0.45, 0.7448], ["O", 0.3779, 0.4016, 0.6209], ["Pr", 0.564, 0.9319, 0.2093], ["Pr", 0.314, 0.2993, 0.7759], ["O", 0.5748, 0.7328, 0.2232], ["O", 0.0822, 0.7909, 0.1415], ["O", 0.4003, 0.0416, 0.1766], ["O", 0.905, 0.8003, 0.305], ["O", 0.2544, 0.7086, 0.8385], ["Pr", 0.4527, 0.0829, 0.9803], ["O", 0.954, 0.1081, 0.3593], ["Pr", 0.9459, 0.7858, 0.4958], ["Pr", 0.9979, 0.2849, 0.2579], ["O", 0.4492, 0.3189, 0.319], ["O", 0.7832, 0.2699, 0.1833], ["O", 0.3341, 0.5343, 0.4176], ["O", 0.2774, 0.4478, 0.145], ["O", 0.0829, 0.056, 0.7841], ["O", 0.3409, 0.743, 0.3323], ["O", 0.7412, 0.3189, 0.9202], ["O", 0.9859, 0.2665, 0.9232], ["O", 0.941, 0.451, 0.1557], ["Pr", 0.6015, 0.6701, 0.0286], ["O", 0.8709, 0.6484, 0.618], ["Pr", 0.5377, 0.4099, 0.4919], ["Hf", 0.3805, 0.8017, 0.9197], ["O", 0.8317, 0.9481, 0.5496], ["Pr", 0.8195, 0.186, 0.4697], ["O", 0.1609, 0.5594, 0.5713], ["Pr", 0.1177, 0.1006, 0.9676], ["O", 0.769, 0.0736, 0.8514], ["O", 0.3158, 0.7448, 0.5828], ["O", 0.5799, 0.5489, 0.3649], ["Pr", 0.5584, 0.3843, 0.9548], ["O", 0.174, 0.4408, 0.8054], ["O", 0.2977, 0.0265, 0.574], ["Pr", 0.883, 0.4668, 0.9484], ["O", 0.1811, 0.2547, 0.3366], ["O", 0.5734, 0.4963, 0.1147], ["O", 0.8322, 0.5935, 0.3541], ["Pr", 0.1457, 0.0772, 0.4531], ["O", 0.1472, 0.9772, 0.2868], ["O", 0.4994, 0.1994, 0.8083], ["Hf", 0.2386, 0.6672, 0.4557], ["O", 0.5459, 0.6038, 0.6062], ["O", 0.5006, 0.7023, 0.8417], ["Pr", 0.3175, 0.2578, 0.1874], ["O", 0.6925, 0.3867, 0.6225], ["O", 0.7687, 0.8248, 0.8041], ["Pr", 0.6956, 0.6645, 0.7344], ["O", 0.0341, 0.8008, 0.7501], ["O", 0.3695, 0.6847, 0.0558], ["Pr", 0.2381, 0.5337, 0.9733], ["O", 0.7499, 0.8722, 0.161]]}, "structure_after_r2scan": {"lattice_angstrom": [[11.444, 0.261, -0.337], [0.261, 11.785, -0.145], [-0.337, -0.145, 11.999]], "sites_fractional": [["Hf", 0.7632, 0.7465, 0.2649], ["O", 0.515, 0.8748, 0.0202], ["O", 0.6079, 0.8515, 0.6008], ["Pr", 0.4718, 0.9923, 0.6731], ["Pr", 0.0445, 0.8007, 0.9436], ["Pr", 0.0146, 0.6297, 0.2122], ["Pr", 0.1835, 0.4249, 0.5026], ["Pr", 0.8157, 0.1717, 0.9964], ["O", 0.4774, 0.2572, 0.0772], ["O", 0.3741, 0.9344, 0.8221], ["O", 0.2295, 0.908, 0.991], ["Pr", 0.2027, 0.8835, 0.6925], ["O", 0.6626, 0.8277, 0.3843], ["O", 0.6956, 0.5395, 0.924], ["O", 0.9944, 0.4416, 0.5658], ["Pr", 0.3847, 0.5897, 0.7072], ["Pr", 0.6707, 0.2164, 0.7241], ["O", 0.6445, 0.0754, 0.0802], ["Pr", 0.7375, 0.4792, 0.2294], ["Pr", 0.7264, 0.9094, 0.9693], ["O", 0.6715, 0.0616, 0.3558], ["O", 0.2693, 0.2009, 0.9658], ["O", 0.3953, 0.4508, 0.8614], ["O", 0.9291, 0.9683, 0.9938], ["Pr", 0.8934, 0.9688, 0.7374], ["Pr", 0.9669, 0.9686, 0.2143], ["O", 0.8634, 0.1619, 0.6614], ["O", 0.1422, 0.8433, 0.503], ["Pr", 0.995, 0.3035, 0.7181], ["Pr", 0.2676, 0.8783, 0.1869], ["Hf", 0.6887, 0.948, 0.4989], ["O", 0.7963, 0.6442, 0.1321], ["Pr", 0.8006, 0.4908, 0.5148], ["O", 0.6197, 0.0851, 0.577], ["Pr", 0.0354, 0.5934, 0.7265], ["Pr", 0.6134, 0.2157, 0.2209], ["O", 0.0371, 0.603, 0.958], ["Pr", 0.4132, 0.5733, 0.239], ["O", 0.9861, 0.1534, 0.1256], ["O", 0.8081, 0.3337, 0.3565], ["Pr", 0.5328, 0.705, 0.4759], ["O", 0.1121, 0.6229, 0.3836], ["O", 0.1582, 0.2544, 0.6088], ["O", 0.8756, 0.4821, 0.7658], ["O", 0.3641, 0.3985, 0.6183], ["Pr", 0.5688, 0.9355, 0.2156], ["Pr", 0.3036, 0.289, 0.7613], ["O", 0.5814, 0.7246, 0.2198], ["O", 0.0814, 0.8012, 0.14], ["O", 0.3992, 0.0499, 0.1761], ["O", 0.9231, 0.8073, 0.313], ["O", 0.2438, 0.7069, 0.8381], ["Pr", 0.441, 0.0814, 0.9779], ["O", 0.9655, 0.1192, 0.3787], ["Pr", 0.9617, 0.7566, 0.4953], ["Pr", 0.985, 0.2851, 0.2634], ["O", 0.4604, 0.3169, 0.3105], ["O", 0.7372, 0.3126, 0.1158], ["O", 0.3631, 0.5571, 0.438], ["O", 0.2684, 0.4618, 0.1467], ["O", 0.0789, 0.0296, 0.7839], ["O", 0.348, 0.7578, 0.335], ["O", 0.7288, 0.3091, 0.8828], ["O", 0.9748, 0.2626, 0.9106], ["O", 0.9474, 0.4506, 0.1636], ["Pr", 0.5924, 0.6681, 0.0335], ["O", 0.8469, 0.6566, 0.612], ["Pr", 0.507, 0.4028, 0.4853], ["Hf", 0.3685, 0.7998, 0.9248], ["O", 0.8539, 0.9365, 0.5429], ["Pr", 0.8024, 0.1774, 0.4732], ["O", 0.191, 0.6105, 0.6018], ["Pr", 0.104, 0.1034, 0.9627], ["O", 0.7344, 0.0518, 0.8402], ["O", 0.3691, 0.7592, 0.589], ["O", 0.6076, 0.53, 0.3801], ["Pr", 0.5634, 0.3825, 0.9644], ["O", 0.1496, 0.43, 0.8009], ["O", 0.2973, 0.0274, 0.5898], ["Pr", 0.8831, 0.4554, 0.9591], ["O", 0.1768, 0.2783, 0.3495], ["O", 0.5559, 0.5023, 0.1203], ["O", 0.8421, 0.6115, 0.3592], ["Pr", 0.1632, 0.1021, 0.453], ["O", 0.1593, 0.0057, 0.2777], ["O", 0.4824, 0.1709, 0.7953], ["Hf", 0.2484, 0.7053, 0.464], ["O", 0.5739, 0.5731, 0.6187], ["O", 0.4999, 0.7044, 0.848], ["Pr", 0.3104, 0.2677, 0.1856], ["O", 0.6891, 0.3326, 0.5646], ["O", 0.8193, 0.7864, 0.8524], ["Pr", 0.7153, 0.6415, 0.7586], ["O", 0.0253, 0.8007, 0.7231], ["O", 0.363, 0.6868, 0.0597], ["Pr", 0.2388, 0.5293, 0.9653], ["O", 0.7608, 0.882, 0.1626]]}, "run_times": ["r²SCAN and HSE06 on the channel's crystal in our DFT code (8 atoms): 279 s on 16 vCPUs (AMD EPYC).", "melt, quench and vibrations of the glass with PET-MAD, 6 runs (97 atoms): 2,466 to 2,612 s each on 4 vCPUs (AMD EPYC).", "r²SCAN relaxation of the glass in our DFT code, 6 runs (97 atoms): 261 to 1,078 s each on 16 vCPUs (AMD EPYC, Intel Xeon).", "levels of the glass in our DFT code, once with HSE06 and twice with dielectric-dependent PBE0, 6 runs (97 atoms): 232 to 570 s each on 16 vCPUs (AMD EPYC, Intel Xeon).", "melt and quench of the insulator on the channel with PET-MAD, 10 runs (230 atoms): 628 to 1,775 s each on 16 vCPUs (AMD EPYC, Intel Xeon).", "r²SCAN relaxation of the stack in our DFT code, 10 runs (230 atoms): 394 to 1,621 s each on 16 vCPUs (AMD EPYC, Intel Xeon)."]}